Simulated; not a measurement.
{"formula": "Ba2NiRh", "space_group": "R3m", "property": "Bader charges", "method": {"name": "r²SCAN+rVV10, with Bader's analysis of an all-electron density by linearised augmented plane waves (LAPW), on the structure that was relaxed by PAW", "program": "The DFT code, after a first analysis in the DFT code", "known_error": "LAPW is used since a first analysis by PAW showed a very flat density between the atoms. There a small change of the density can create, remove or multiply the electrons outside the atoms, and the DFT code warns that even a small error or strain can change an atom's charge by over 1 e. We give no figure for LAPW's own error, and these values are for one functional, one volume and one k-mesh, and for its default basis. A larger basis can still change or remove a faint maximum."}, "notes": ["A Bader charge is not an oxidation state: in a salt it's usually smaller, and in an alloy it also counts how the atoms share the space.", "Our own script averages the atoms' charges, and gives any maximum of the density on a bond between two like atoms of a non-metal or metalloid to those atoms.", "Electrons between the atoms, as in an electride, count as an atom's unless the density has a maximum there."], "caution": "The crystal's structure or ground state is in some doubt; see the notes after the results.", "values": {"mean_charges_e": {"Ba": 0.81, "Ni": -0.53, "Rh": -1.09}, "mean_basin_volumes_Å3": {"Ba": 43.5, "Ni": 19.1, "Rh": 25.8}}, "structure": {"cell": {"a": 4.261, "c": 25.181}, "sites": [["Ba", "3a", 0, 0, 0], ["Ba", "3a", 0, 0, 0.1621], ["Ni", "3a", 0, 0, 0.4142], ["Rh", "3a", 0, 0, 0.7478]], "relaxed_in": "r²SCAN+rVV10", "starting_structure": "a calculated one from the Open Quantum Materials Database"}, "ground_state": {"method": "r²SCAN+rVV10", "program": "dft", "energy_above_hull_meV_per_atom": 0, "magnetic_order": "ferromagnetic", "kind_of_order_is_decided_in_this_method": false}, "notes_on_the_results": {"notes": ["LAPW finds no maxima of the density that belong to no atom, but a small change of the density could create some.", "A run by PAW on the same build, with a cutoff of 700 eV, has under 0.01 electrons per formula unit outside the atoms, and the same charges within 0.01 e.", "The LAPW run was spin-polarised, and its cell of 4 atoms ended with an absolute magnetisation of 0.75 μB, for the first analysis's 0.75. Its warning lost_moment compares with the moments that it began with.", "The remaining notes are on the crystal's structure and ground state.", "The magnetic order is undecided, since a rougher run with opposed spins, which are slight within the atomic spheres, ended near or below parallel spins and wasn't followed up. DFT often gives a metal weak moments that the real one lacks, so this one's may not be real."]}, "run_times": {"this_property": ["r²SCAN+rVV10 single point with Bader charges (4 atoms, 2,048 k-points, spin-polarised): 31 s on 16 vCPUs (AMD EPYC).", "r²SCAN+rVV10 all-electron LAPW single point with Bader charges (4 atoms, 2,048 k-points, spin-polarised): 4.7 min on 16 vCPUs (Intel Xeon).", "r²SCAN+rVV10 single point with Bader charges (4 atoms, 2,048 k-points, spin-polarised, 700 eV cutoff): 3.7 min on 4 vCPUs (Intel Xeon).", "Together these used 98 vCPU-minutes."]}}